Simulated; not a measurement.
{"series": "elimination from an adsorbed fragment, as the face changes (reaction: SnH₃* + H* → SnH₂* + H₂(g); crystal: Si; cover of the other sites: H; site's atoms: Ge and Ge)", "what_changes": "the face", "about": "These values are gathered from the members' own records, and the series may have further members that aren't given here. A pair of members is compared in the methods that have both. The methods disagree on it if two put it in opposite orders, each by more than any stated margin, and it's otherwise too close to tell if one is within that margin. Signs are counted likewise. A percentage is null where the mean size is within the margin. Agreement between methods doesn't show that they're right.", "quantities": [{"quantity": "the barrier from the lowest earlier minimum on the surface to the saddle, in eV", "methods_and_checks": ["Plane-wave PAW DFT on slabs in VASP 6.6.1, with no zero-point terms. A learned potential proposed the structures, r²SCAN+rVV10 converged them, and any other method is a single point on those. This sort of step hasn't been checked against measurements. Where 17 of our saddles' energies from the gas were set against experiments, mostly for small molecules on silicon and metals, r²SCAN+rVV10 was off by 0.38 eV on average (70% of their mean size), and too low in 16. On the same structures the error was 0.30 eV (55%) in rev-vdW-DF2, 0.28 eV (51%) in RPBE. These checks, and any counts of repeated searches, are from calculations in our DFT code, another code. On our DFT code's structures for 81 cases, VASP's barriers and energies differed from that code's by a mean 0.016 eV in r²SCAN+rVV10 (1.4% of their mean size), by 0.009 eV or less in HSE06-D3(BJ) and RPBE (under 1%), and by 0.031 eV in rev-vdW-DF2 (3%). In the 38 quickest of 64 cases that were repeated whole, r²SCAN+rVV10's values differed by a median 0.013 eV (1%). But three of those searches ended with another path or site, and had values up to fourfold, or 1.5 eV, apart. RPBE has no dispersion term, so can put a state that dispersion binds, as it does a large adsorbed molecule, far too high. The methods' agreement is therefore also counted without it. A value “on a cluster” is a hybrid's on the slab, corrected to the named method on a cluster that is cut from it, and so isn't independent of that hybrid's."], "members": [{"member": "(001)-2×1, at the two atoms of one dimer (Ge–SnH₃ and Ge–H)", "note": "Its own record lists a doubt. Its largest rise ends at a product far above its lowest.", "r²SCAN+rVV10": 1.72, "CCSD(T) on a cluster": 1.88, "HSE06-D3(BJ)": 1.7, "rev-vdW-DF2": 1.41, "RPBE": 1.44, "ωB97M-V on a cluster": 1.9}, {"member": "(110), at two bonded surface atoms (Ge–SnH₃ and Ge–H)", "note": "Its own record lists a doubt.", "r²SCAN+rVV10": 1.53, "CCSD(T) on a cluster": 1.83, "HSE06-D3(BJ)": 1.56, "rev-vdW-DF2": 1.27, "RPBE": 1.35, "ωB97M-V on a cluster": 1.87}], "agreement": {"margin": 0.03, "all methods but CCSD(T) on a cluster and RPBE and ωB97M-V on a cluster": {"on_each_member's_sign": {"agree": 2, "disagree": 0}, "on_each_pair's_order": {"agree": 1, "disagree": 0}}, "all methods": {"on_each_member's_sign": {"agree": 2, "disagree": 0}, "on_each_pair's_order": {"agree": 0, "disagree": 0, "too_close_to_tell": 1}}, "HSE06-D3(BJ) against r²SCAN+rVV10": {"on_each_member's_sign": {"agree": 2, "disagree": 0}, "on_each_pair's_order": {"agree": 1, "disagree": 0}, "mean_difference": 0.005, "mean_absolute_difference_as_percent_of_the_mean_size": 1.5, "mean_absolute_difference_in_changes_between_members_as_percent_of_their_mean_size": 26.3}, "rev-vdW-DF2 against r²SCAN+rVV10": {"on_each_member's_sign": {"agree": 2, "disagree": 0}, "on_each_pair's_order": {"agree": 1, "disagree": 0}, "mean_difference": -0.285, "mean_absolute_difference_as_percent_of_the_mean_size": 17.5, "mean_absolute_difference_in_changes_between_members_as_percent_of_their_mean_size": 26.3}, "CCSD(T) on a cluster against r²SCAN+rVV10": {"on_each_member's_sign": {"agree": 2, "disagree": 0}, "on_each_pair's_order": {"agree": 1, "disagree": 0}, "mean_difference": 0.23, "mean_absolute_difference_as_percent_of_the_mean_size": 14.2, "mean_absolute_difference_in_changes_between_members_as_percent_of_their_mean_size": 73.7}, "RPBE against r²SCAN+rVV10": {"on_each_member's_sign": {"agree": 2, "disagree": 0}, "on_each_pair's_order": {"agree": 1, "disagree": 0}, "mean_difference": -0.23, "mean_absolute_difference_as_percent_of_the_mean_size": 14.2, "mean_absolute_difference_in_changes_between_members_as_percent_of_their_mean_size": 52.6}, "ωB97M-V on a cluster against r²SCAN+rVV10": {"on_each_member's_sign": {"agree": 2, "disagree": 0}, "on_each_pair's_order": {"agree": 0, "disagree": 0, "too_close_to_tell": 1}, "mean_difference": 0.26, "mean_absolute_difference_as_percent_of_the_mean_size": 16.0, "mean_absolute_difference_in_changes_between_members_as_percent_of_their_mean_size": 84.2}}}, {"quantity": "the largest rise on the whole way from the reactants to the products, any desorption included, in eV", "methods_and_checks": ["Plane-wave PAW DFT on slabs in VASP 6.6.1, with no zero-point terms. A learned potential proposed the structures, r²SCAN+rVV10 converged them, and any other method is a single point on those. This sort of step hasn't been checked against measurements. Where 17 of our saddles' energies from the gas were set against experiments, mostly for small molecules on silicon and metals, r²SCAN+rVV10 was off by 0.38 eV on average (70% of their mean size), and too low in 16. On the same structures the error was 0.30 eV (55%) in rev-vdW-DF2, 0.28 eV (51%) in RPBE. These checks, and any counts of repeated searches, are from calculations in our DFT code, another code. On our DFT code's structures for 81 cases, VASP's barriers and energies differed from that code's by a mean 0.016 eV in r²SCAN+rVV10 (1.4% of their mean size), by 0.009 eV or less in HSE06-D3(BJ) and RPBE (under 1%), and by 0.031 eV in rev-vdW-DF2 (3%). In the 38 quickest of 64 cases that were repeated whole, r²SCAN+rVV10's values differed by a median 0.013 eV (1%). But three of those searches ended with another path or site, and had values up to fourfold, or 1.5 eV, apart. RPBE has no dispersion term, so can put a state that dispersion binds, as it does a large adsorbed molecule, far too high. The methods' agreement is therefore also counted without it. A value “on a cluster” is a hybrid's on the slab, corrected to the named method on a cluster that is cut from it, and so isn't independent of that hybrid's."], "members": [{"member": "(001)-2×1, at the two atoms of one dimer (Ge–SnH₃ and Ge–H)", "note": "Its own record lists a doubt. Its largest rise ends at a product far above its lowest.", "r²SCAN+rVV10": 1.77, "CCSD(T) on a cluster": 1.88, "HSE06-D3(BJ)": 1.78, "rev-vdW-DF2": 1.41, "RPBE": 1.44, "ωB97M-V on a cluster": 1.9}, {"member": "(110), at two bonded surface atoms (Ge–SnH₃ and Ge–H)", "note": "Its own record lists a doubt.", "r²SCAN+rVV10": 1.53, "CCSD(T) on a cluster": 1.83, "HSE06-D3(BJ)": 1.56, "rev-vdW-DF2": 1.27, "RPBE": 1.35, "ωB97M-V on a cluster": 1.87}], "agreement": {"margin": 0.03, "all methods but CCSD(T) on a cluster and RPBE and ωB97M-V on a cluster": {"on_each_member's_sign": {"agree": 2, "disagree": 0}, "on_each_pair's_order": {"agree": 1, "disagree": 0}}, "all methods": {"on_each_member's_sign": {"agree": 2, "disagree": 0}, "on_each_pair's_order": {"agree": 0, "disagree": 0, "too_close_to_tell": 1}}, "HSE06-D3(BJ) against r²SCAN+rVV10": {"on_each_member's_sign": {"agree": 2, "disagree": 0}, "on_each_pair's_order": {"agree": 1, "disagree": 0}, "mean_difference": 0.02, "mean_absolute_difference_as_percent_of_the_mean_size": 1.2, "mean_absolute_difference_in_changes_between_members_as_percent_of_their_mean_size": 8.3}, "rev-vdW-DF2 against r²SCAN+rVV10": {"on_each_member's_sign": {"agree": 2, "disagree": 0}, "on_each_pair's_order": {"agree": 1, "disagree": 0}, "mean_difference": -0.31, "mean_absolute_difference_as_percent_of_the_mean_size": 18.8, "mean_absolute_difference_in_changes_between_members_as_percent_of_their_mean_size": 41.7}, "CCSD(T) on a cluster against r²SCAN+rVV10": {"on_each_member's_sign": {"agree": 2, "disagree": 0}, "on_each_pair's_order": {"agree": 1, "disagree": 0}, "mean_difference": 0.205, "mean_absolute_difference_as_percent_of_the_mean_size": 12.4, "mean_absolute_difference_in_changes_between_members_as_percent_of_their_mean_size": 79.2}, "RPBE against r²SCAN+rVV10": {"on_each_member's_sign": {"agree": 2, "disagree": 0}, "on_each_pair's_order": {"agree": 1, "disagree": 0}, "mean_difference": -0.255, "mean_absolute_difference_as_percent_of_the_mean_size": 15.5, "mean_absolute_difference_in_changes_between_members_as_percent_of_their_mean_size": 62.5}, "ωB97M-V on a cluster against r²SCAN+rVV10": {"on_each_member's_sign": {"agree": 2, "disagree": 0}, "on_each_pair's_order": {"agree": 0, "disagree": 0, "too_close_to_tell": 1}, "mean_difference": 0.235, "mean_absolute_difference_as_percent_of_the_mean_size": 14.2, "mean_absolute_difference_in_changes_between_members_as_percent_of_their_mean_size": 87.5}}}, {"quantity": "the reaction energy, in eV", "methods_and_checks": ["Plane-wave PAW DFT on slabs in VASP 6.6.1, with no zero-point terms. A learned potential proposed the structures, r²SCAN+rVV10 converged them, and any other method is a single point on those. This sort of step hasn't been checked against measurements. Where 17 of our saddles' energies from the gas were set against experiments, mostly for small molecules on silicon and metals, r²SCAN+rVV10 was off by 0.38 eV on average (70% of their mean size), and too low in 16. On the same structures the error was 0.30 eV (55%) in rev-vdW-DF2, 0.28 eV (51%) in RPBE. These checks, and any counts of repeated searches, are from calculations in our DFT code, another code. On our DFT code's structures for 81 cases, VASP's barriers and energies differed from that code's by a mean 0.016 eV in r²SCAN+rVV10 (1.4% of their mean size), by 0.009 eV or less in HSE06-D3(BJ) and RPBE (under 1%), and by 0.031 eV in rev-vdW-DF2 (3%). In the 38 quickest of 64 cases that were repeated whole, r²SCAN+rVV10's values differed by a median 0.013 eV (1%). But three of those searches ended with another path or site, and had values up to fourfold, or 1.5 eV, apart. RPBE has no dispersion term, so can put a state that dispersion binds, as it does a large adsorbed molecule, far too high. The methods' agreement is therefore also counted without it. A value “on a cluster” is a hybrid's on the slab, corrected to the named method on a cluster that is cut from it, and so isn't independent of that hybrid's."], "members": [{"member": "(001)-2×1, at the two atoms of one dimer (Ge–SnH₃ and Ge–H)", "note": "Its own record lists a doubt. Its largest rise ends at a product far above its lowest.", "r²SCAN+rVV10": 0.84, "HSE06-D3(BJ)": 0.94, "rev-vdW-DF2": 0.73, "RPBE": 0.69}, {"member": "(110), at two bonded surface atoms (Ge–SnH₃ and Ge–H)", "note": "Its own record lists a doubt.", "r²SCAN+rVV10": 1.18, "HSE06-D3(BJ)": 1.28, "rev-vdW-DF2": 1.06, "RPBE": 0.92}], "agreement": {"margin": 0.03, "all methods but RPBE": {"on_each_member's_sign": {"agree": 2, "disagree": 0}, "on_each_pair's_order": {"agree": 1, "disagree": 0}}, "all methods": {"on_each_member's_sign": {"agree": 2, "disagree": 0}, "on_each_pair's_order": {"agree": 1, "disagree": 0}}, "HSE06-D3(BJ) against r²SCAN+rVV10": {"on_each_member's_sign": {"agree": 2, "disagree": 0}, "on_each_pair's_order": {"agree": 1, "disagree": 0}, "mean_difference": 0.1, "mean_absolute_difference_as_percent_of_the_mean_size": 9.9, "mean_absolute_difference_in_changes_between_members_as_percent_of_their_mean_size": 0.0}, "rev-vdW-DF2 against r²SCAN+rVV10": {"on_each_member's_sign": {"agree": 2, "disagree": 0}, "on_each_pair's_order": {"agree": 1, "disagree": 0}, "mean_difference": -0.115, "mean_absolute_difference_as_percent_of_the_mean_size": 11.4, "mean_absolute_difference_in_changes_between_members_as_percent_of_their_mean_size": 2.9}, "RPBE against r²SCAN+rVV10": {"on_each_member's_sign": {"agree": 2, "disagree": 0}, "on_each_pair's_order": {"agree": 1, "disagree": 0}, "mean_difference": -0.205, "mean_absolute_difference_as_percent_of_the_mean_size": 20.3, "mean_absolute_difference_in_changes_between_members_as_percent_of_their_mean_size": 32.4}}}]}